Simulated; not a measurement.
{"formula": "BaSnBi", "space_group": "Immm", "property": "relaxed structure and formation energy", "method": {"name": "r²SCAN+rVV10", "program": "dft"}, "notes": ["The hull is built from a list of measured and predicted phases of these elements, in the same method. Most of those were relaxed by a learned potential and then loosely by DFT, which in a few left the potential's cell as it was.", "Without spin–orbit coupling, which lowers free atoms of Tl, Pb, Bi and Po, the cohesive energy is too high.", "The states at the Fermi level are averaged over about 0.1 eV.", "The formation energy is relative to bcc Ba, grey Sn and rhombohedral Bi.", "Our list of phases has no other structure of this formula, so none was compared."], "values": {"formation_energy_eV_per_atom": -0.688, "energy_above_hull_meV_per_atom": 83, "cohesive_energy_eV_per_atom": 3.43, "band_gap_eV": 0.0, "states_at_fermi_level_per_eV_per_atom": 0.4, "unenhanced_sommerfeld_coefficient_mJ_per_K2_per_mol_of_atoms": 0.95, "density_g_per_cm3": 6.82, "volume_Å3_per_atom": 37.73, "magnetic_order": "none", "formation_energy_with_spin_orbit_eV_per_atom": -0.691, "band_gap_with_spin_orbit_eV": 0.0, "states_at_fermi_level_with_spin_orbit_per_eV_per_atom": 0.35, "dimensions_of_bonding": 3, "is_polar": false, "nearest_neighbours_Å": {"Sn–Sn": 2.86, "Sn–Bi": 3.03, "Ba–Bi": 3.8}, "neighbours": {"Ba": "6 Bi (2 at 3.80 and 4 at 3.86 Å) and 6 Sn (4 at 3.85 and 2 at 3.87 Å)", "Sn": "1 Sn at 2.86 Å, 2 Bi at 3.03 Å and 6 Ba (4 at 3.85 and 2 at 3.87 Å)", "Bi": "2 Sn at 3.03 Å, 1 Bi at 3.16 Å and 6 Ba (2 at 3.80 and 4 at 3.86 Å)"}, "lowest_mixture_of_other_formulas": [{"formula": "BaBi2", "space_group": "P2_1/m", "share_of_atoms": 0.5, "formation_energy_eV_per_atom": -0.817, "structure_is_by_analogy": true}, {"formula": "BaSn2", "space_group": "P-3m1", "share_of_atoms": 0.5, "formation_energy_eV_per_atom": -0.726, "structure_is_from": "the Materials Project"}], "energy_above_that_mixture_meV_per_atom": 83}, "structure": {"cell": {"a": 5.26, "b": 9.016, "c": 9.546}, "sites": [["Ba", "4i", 0, 0, 0.2461], ["Sn", "4g", 0, 0.3415, 0], ["Bi", "4h", 0, 0.3249, 0.5]], "relaxed_in": "r²SCAN+rVV10", "before_relaxation": {"source": "a calculated one from the Alexandria database", "space_group": "Immm", "cell": {"a": 5.276, "b": 9.241, "c": 9.635}, "sites": [["Ba", "4i", 0, 0, 0.2471], ["Sn", "4g", 0, 0.3419, 0], ["Bi", "4h", 0, 0.3275, 0.5]]}}, "notes_on_the_results": {"notes": ["DFT reaches this structure both by itself and after a learned potential has taken the relaxation's first steps. No distortion of lower symmetry was looked for, except any that an order of spins or orbitals brings, so the crystal may be unstable against one.", "The values with spin–orbit coupling rest on a further run, with no atom moved. All the others leave it out. The coupling's change in the states at the Fermi level is only rough, above all near a band's edge, since its tetrahedra aren't corrected for the bands' curvature.", "No lower state came from starting with parallel or opposed spins."], "on_the_method": {"known_error": "On compounds with a large volume per atom in our tests, it missed measured formation enthalpies by 0.06 eV per atom and volumes by 1.7% on average. Its competing phases and elements may have used any of our builds. Put on one zero, their energies agreed within 0.13 meV per atom in nine of ten, but about one magnetic run in fifty ended in another state."}}, "run_times": {"relaxation_and_ground_state": ["The learned potential PET-MAD, first guess at the structure, which DFT may not use (6 atoms): 12 s on 4 vCPUs (Intel Xeon).", "r²SCAN+rVV10 single point, 8 runs (6 atoms): from 12 s (45 k-points, spin-polarised) to 37 s (160 k-points, spin-polarised, light settings) on 4 vCPUs (Intel Xeon), summing to 2.6 min.", "r²SCAN+rVV10 single point, 4 runs (12 atoms, spin-polarised, light settings): from 7 s to 11 s (both of those: 96 k-points) on 16 vCPUs, summing to 35 s.", "r²SCAN+rVV10 relaxation, 2 runs (6 atoms): 12 s (500 k-points, 5 steps) and 15 s (180 k-points, 8 steps) on 16 vCPUs.", "r²SCAN+rVV10 relaxation (6 atoms, 75 k-points, 6 steps): 22 s on 4 vCPUs (Intel Xeon).", "r²SCAN+rVV10 single point with band energies (6 atoms, 256 k-points, bands at 228 k-points): 20 s on 16 vCPUs (Intel Xeon).", "r²SCAN+rVV10 single point with density of states (6 atoms, 108 k-points, 864-point k-mesh for the density of states): 12 s on 16 vCPUs (Intel Xeon).", "r²SCAN+rVV10+SOC single point with density of states (6 atoms, 108 k-points, 864-point k-mesh for the density of states): 19 s on 16 vCPUs (Intel Xeon).", "Together these used 43 vCPU-minutes."]}}